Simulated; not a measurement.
{"film": "amorphous Ga–Zn oxide (Ga:Zn = 1:5)", "defect": "one H in an oxygen vacancy", "method": "Plane-wave PAW DFT in VASP 6.6.1, with the potentials In_d, Ga_d_GW, Zn, O and H, at 450 eV, in a periodic amorphous cell of about 72 metal atoms, made self-consistent at the one k-point (¼, ¼, ¼). Each run begins with a rough one in PBEsol, which in a charged cell gives a BRMIX warning, as it starts from neutral atoms. Every run is a single point at a structure that r²SCAN relaxed in our DFT code, in a cell that a learned potential had quenched. A defect's structure is a minimum from a search about one site. It needn't be the lowest there, nor its charge the stable one. The cell has one defect for about 100 O, and a uniform background cancels any charge. Its O are matched to the perfect film's by the least movement, which also names any vacant site, and a distance from the defect is from the nearest of that site and its H. r²SCAN and LAK are meta-GGAs, and HSE06 is a screened hybrid. A quadrupole coupling, as NMR sees it, is C_Q = eQV_zz/h, where V_zz is the largest principal value in size of the electric field gradient at the nucleus, with the atoms at rest and no spin. η is that tensor's asymmetry, from 0 to 1, and near 1 the sign of C_Q means little. Q is 2.85783 for ²H, −25.58 for ¹⁷O, 772 for ¹¹⁵In, 107 for ⁷¹Ga and 122 for ⁶⁷Zn, in mb (Pyykkö, Mol. Phys. 116, 1328, 2018), the last good to 8%. The cores are frozen, so their polarisation is left out. The atoms described are any H, any hydroxyl's O, the nearest metal to any H on metal and, where electrons are trapped, the nearby metal or pair of metals whose spheres gain most s electrons in r²SCAN. Beside an H, those must also match the metals that hold the electrons in our DFT code. If that leaves no O or no metal, the most changed one is added, which is that within 4 Å whose 1s level the defect moves most, up or down. In, Ga and Zn count as bonded to O within 2.65, 2.35 and 2.5 Å, and to H within 2.45, 2.2 and 2.25, and H to O within 1.3.", "film's_making": "The film is modelled by 7 cubic, periodic and stoichiometric cells of 150 atoms, with no surface and no hydrogen of their own. A learned potential cooled each from a melt, at 30 K/ps from 1,900 to 700 K, at no pressure. Most compositions were cooled more slowly, but those like this one then tend to crystallise. 1 more of this film's cells was dropped for beginning to crystallise. r²SCAN relaxed the cells to zero pressure, though a cube keeps a shear stress of about 1 GPa, and aged them: it put a vacancy (neutral, and +2) or a proton at each O, or a hydride beside each metal atom, relaxed, undid that and relaxed again, and kept any form that was over 0.04 eV lower with no O–O or metal–metal bond. A wider search can still find lower ones. A sputtered or ALD film isn't made so, and its structure may differ.", "known_errors": "Against PySCF's r²SCAN with all electrons in 11 small molecules, the gradients at In, Ga and Zn were on average 10 to 12% too small with the usual potentials, and 2 to 4% with semicore ones, which free the next s and p shells. With either they were about 4% too small at O, and 3% too large at H. In four cells of amorphous InGaZnO₄, semicore potentials raised In's by 10%, Ga's by 9% and Zn's by 4%. No value here is corrected for that. In five defects' cells with the usual potentials, a cutoff of 600 eV or four k-points moved an element's in r²SCAN by under 1% on average. No larger cell was tried, and no second code has repeated a film.", "lab_check": "Against seven measured couplings of Zn, Ga and O in crystalline oxides and hydroxides, r²SCAN's median miss was 20%, which misses our bar of 15%, LAK's 20% and HSE06's 18%. r²SCAN's were 20 to 26% too small at three Ga, 43% at the one Zn, and up to 17% too large at three O. With semicore potentials, which we tried afterwards, its median miss was 18%. We found none at In or H, or in a film.", "series": "Quadrupole couplings: single H atoms in oxygen vacancies in amorphous Ga–Zn oxide (Ga:Zn = 1:5)", "cell": {"name": "cell 1, site 76", "atoms_with_no_defect": "Ga12 Zn60 O78", "side_Å": 12.43, "film's_density_g/cm³": 5.27}, "charge": "−1", "hydrogen_is": "H on metal", "metals_about_the_vacant_site_in_the_perfect_film": "Zn4", "atoms_within_4_Å_of_the_defect_or_described_below,_by_their_numbers_in_this_cell,_xyz_in_Å": "the vacant site: 0.39 0.17 -0.36; H 149: 0.00 0.00 0.00; Zn 66: -0.77 -0.40 1.30; Zn 45: -0.82 0.09 -1.53; Zn 30: 0.67 2.01 -1.58; O 131: 0.54 -1.53 -2.18; Zn 21: 2.19 -1.62 -1.27; O 74: 0.26 2.83 0.20; O 144: 2.90 -0.80 0.51; O 101: -2.03 -1.58 -1.32; O 123: 0.55 -1.66 2.31; O 87: -0.82 1.15 2.54; Ga 11: 0.43 2.35 1.91; O 111: -2.46 -1.13 1.69; O 116: -2.22 1.74 -1.72; O 146: 1.91 1.43 2.55; Zn 47: 2.13 -2.40 1.43; Zn 15: -0.63 -2.99 -1.76; Zn 61: 0.95 -0.12 3.50; Zn 32: 0.73 -0.77 -3.91; Zn 20: -2.80 -2.44 0.37; O 103: 2.19 3.04 -2.20; Zn 16: -3.32 1.95 -0.20; Zn 55: 3.41 0.31 2.10; Zn 56: 4.31 -0.13 -0.54", "about_this_form": ["A wider search in r²SCAN has since found a lower form at this site and charge.", "In r²SCAN this form's highest filled level lies over the conduction edge or within 0.3 eV of it, so in a larger cell the band may take its electrons.", "Its H is bonded as at charge +1, and metals nearby trap the two further electrons. Except in Ga-rich films with no In, such forms nearly always lie over their site's form at +1 in HSE06, even with the Fermi level at the conduction edge."], "nuclei": [{"nucleus": "²H of atom 149", "is": "an H on metal", "neighbours_(and_how_many_O_each_metal_has)": "Zn at 1.56 Å (3 O), Zn at 1.74 Å (3 O); nearest O at 2.72 and 2.85 Å", "C_Q_MHz": {"r²SCAN": 0.071, "LAK": 0.073, "HSE06": 0.071}, "η": {"r²SCAN": 0.4, "LAK": 0.39, "HSE06": 0.41}}, {"nucleus": "¹⁷O of atom 116", "is": "the most changed O within 4 Å", "neighbours_(and_how_many_O_each_metal_has)": "Zn at 1.89 Å (3 O), Zn at 1.98 Å (4 O), Zn at 2.06 Å (4 O), Zn at 2.17 Å (3 O)", "from_the_defect_Å": 3.3, "in_the_perfect_film": "Zn at 1.92 Å (3 O), Zn at 2.02 Å (4 O), Zn at 2.06 Å (4 O), Zn at 2.15 Å (4 O)", "moved_from_there_Å": 0.22, "in_the_perfect_film_in_r²SCAN": {"C_Q_MHz": 2.85, "η": 0.58}, "C_Q_MHz": {"r²SCAN": 1.79, "LAK": 1.74, "HSE06": 1.73}, "η": {"r²SCAN": 0.38, "LAK": 0.31, "HSE06": 0.48}}, {"nucleus": "⁶⁷Zn of atom 66", "is": "the nearest metal to an H on metal", "neighbours": "O at 1.89, 1.99 and 2.08 Å; H at 1.56 Å; nearest metal Zn at 2.80 Å", "from_the_defect_Å": 1.56, "in_the_perfect_film": "O at 1.90, 1.94, 2.01 and 2.04 Å; nearest metal Zn at 2.74 Å", "moved_from_there_Å": 0.18, "in_the_perfect_film_in_r²SCAN": {"C_Q_MHz": -18.9, "η": 0.1}, "C_Q_MHz": {"r²SCAN": -25.5, "LAK": -25.8, "HSE06": -27.2}, "η": {"r²SCAN": 0.4, "LAK": 0.41, "HSE06": 0.4}}, {"nucleus": "⁶⁷Zn of atom 30", "is": "a metal with a share of the trapped electrons", "neighbours": "O at 1.94 and 2.00 Å; nearest metal Zn at 2.43 Å", "from_the_defect_Å": 2.22, "in_the_perfect_film": "O at 1.85, 1.89 and 1.91 Å; nearest metal Zn at 2.87 Å", "moved_from_there_Å": 0.74, "s_electrons_gained_in_r²SCAN": 0.07, "in_the_perfect_film_in_r²SCAN": {"C_Q_MHz": 55.2, "η": 0.32}, "C_Q_MHz": {"r²SCAN": 40.2, "LAK": 40.8, "HSE06": 41.1}, "η": {"r²SCAN": 0.33, "LAK": 0.33, "HSE06": 0.37}}, {"nucleus": "⁶⁷Zn of atom 45", "is": "a metal with a share of the trapped electrons", "neighbours": "O at 2.07, 2.17 and 2.21 Å; H at 1.74 Å; nearest metal Zn at 2.43 Å", "from_the_defect_Å": 1.69, "in_the_perfect_film": "O at 1.96, 1.98, 2.02 and 2.10 Å; nearest metal Zn at 2.87 Å", "moved_from_there_Å": 0.31, "s_electrons_gained_in_r²SCAN": 0.06, "in_the_perfect_film_in_r²SCAN": {"C_Q_MHz": 26.4, "η": 0.11}, "C_Q_MHz": {"r²SCAN": -13.0, "LAK": -13.5, "HSE06": -14.6}, "η": {"r²SCAN": 0.7, "LAK": 0.71, "HSE06": 0.67}}], "other_atoms_within_4_Å": {"columns": "the atom (and its neighbours), its distance from the defect in Å, C_Q in MHz in the perfect film in r²SCAN, the same here in r²SCAN, LAK and HSE06, and η here in r²SCAN", "rows": ["O 131 (Zn4) 2.50 -2.51 2.87 2.74 3.01 0.52", "Zn 21 (4 O, was 5 O) 2.70 -26.1 22.8 23.2 23.3 0.81", "O 74 (GaZn2) 2.72 -2.50 4.56 4.16 4.68 0.69", "O 144 (Zn4) 2.83 4.72 4.89 4.53 5.07 0.10", "O 101 (GaZn3) 2.89 2.51 2.50 2.38 2.63 0.94", "O 123 (Zn4) 2.89 2.09 2.63 2.51 2.75 0.60", "O 87 (GaZn3) 2.91 2.47 2.49 2.30 2.68 0.15", "Ga 11 (4 O) 3.06 17.9 -18.2 -18.3 -19.4 0.84", "O 111 (Zn3) 3.19 4.47 4.34 4.16 4.48 0.35", "O 146 (GaZn3) 3.49 -2.04 -1.71 -1.54 -1.84 0.96", "Zn 47 (4 O) 3.52 16.6 17.8 18.3 18.2 0.71", "Zn 15 (4 O) 3.53 -21.1 -21.0 -21.3 -22.0 0.52", "Zn 61 (5 O) 3.62 -18.2 20.9 21.5 21.6 0.91", "Zn 32 (3 O) 3.69 54.9 47.6 48.4 48.0 0.52", "Zn 20 (4 O) 3.73 34.4 32.4 32.8 32.8 0.13", "O 103 (GaZn2) 3.85 4.69 4.48 4.23 4.55 0.54", "Zn 16 (3 O) 3.86 45.0 45.3 45.7 46.6 0.87", "Zn 55 (4 O) 3.90 15.3 -14.9 -15.1 -15.5 0.68", "Zn 56 (4 O) 3.94 -27.1 -29.3 -29.6 -30.6 0.89"]}, "run_times": ["r²SCAN ground state, with core levels and field gradients, in VASP, 2 runs (150 atoms): 291 to 456 s each on 16 vCPUs (AMD EPYC, Intel Xeon).", "LAK ground state, with core levels and field gradients, in VASP (150 atoms): 598 s on 16 vCPUs (AMD EPYC).", "HSE06 ground state, with core levels and field gradients, in VASP (150 atoms): 2,672 s on 16 vCPUs (Intel Xeon)."]}